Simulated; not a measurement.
{"formula": "Cs2SO4", "space_group": "Pnma", "property": "point defect", "of": {"defect": "Cs vacancy", "site": ["Cs", "4c", 0.3264, 0.25, 0.9086]}, "method": {"name": "HSE06 supercell at one k-point, with the atoms held where r²SCAN left them after a search in PBEsol, and corrected for its size", "program": "VASP 6.6.1, with our DFT code for the band gap and the permittivities, and pydefect 0.10.1 for the correction", "known_error": "This sort of defect wasn't checked systematically, but donors' levels deeper than 0.1 eV were 0.3 eV from measured ones on average, and anion vacancies' 0.5 eV; it binds localised holes less deeply than our study in r²SCAN, by up to 2 eV in the widest gaps."}, "notes": ["The remaining notes are on the crystal's structure and ground state.", "The gap in r²SCAN is typically 20 to 30% too narrow, by our tests."], "caution": "Some of these results are doubtful; see the notes after them.", "structure": {"cell": {"a": 8.279, "b": 6.259, "c": 10.962}, "sites": [["Cs", "4c", 0.0121, 0.25, 0.1982], ["Cs", "4c", 0.3264, 0.25, 0.9086], ["S", "4c", 0.2587, 0.25, 0.5828], ["O", "4c", 0.2026, 0.25, 0.4536], ["O", "4c", 0.4376, 0.25, 0.5881], ["O", "8d", 0.1949, 0.056, 0.6448]], "relaxed_in": "r²SCAN", "starting_structure": "a measured one from the Crystallography Open Database"}, "values": {"host_band_gap_eV": 7.02, "stable_charges": [0, -1], "further_charges_may_be_stable": true, "transition_levels": [{"charges": "0/-1", "above_valence_band_eV": null, "below_conduction_band_eV": null}]}, "ground_state": {"method": "r²SCAN", "program": "our DFT code", "energy_above_hull_meV_per_atom": 0, "magnetic_order": "none"}, "notes_on_the_results": {"notes": ["Charges from +1 to −1 were calculated, in a supercell of 56 atoms whose images lie 10.4 Å apart. There, at one mean-value k-point, away from Γ, VASP relaxed six defect structures with PBEsol, and then, with r²SCAN, the best at each charge that the defect held. A relaxation stops, often at its first step in the second functional, once it is predicted to gain under 4 meV more in the first or 8 meV in the second, and that gain is counted. One that runs out of steps may have up to 50 meV left. The size correction (after Kumagai and Oba) uses a static permittivity of 6.4 to 7.0 by axis. Of two sites it is on the one that is lowest at a charge of −1, by 0.07 eV in PBEsol. Its other charges were started only there, and on another site its levels may differ.", "VASP then ran HSE06 on two of the defect's structures and on the perfect cell, with the atoms held. Those are the states that were stable in r²SCAN or might become so, and the hybrid hasn't tested any other charge. The valence-band top is the perfect cell's highest level, moved by r²SCAN's step from its k-point to the true top, and the gap of 7.0 eV is HSE06's by our DFT code.", "As the Fermi level rises through the gap, the defect's charge goes from 0 to −1. (0/−1) isn't settled: at a charge of 0, the study in r²SCAN, with self-interaction taken out, traps its hole, and the hybrid binds it less than that study does, and by under 0.6 eV if at all, on a structure from that study. It isn't known whether the defect can turn positive.", "Counting from the valence-band top, the study from r²SCAN's energies, in the same gap, has (0/−1) at 1.59 eV. That study's energy at a charge of 0 isn't plain r²SCAN's, whose self-interaction tends to spread a carrier. The trapped hole's energy is taken from its orbital, as calculated in the same structure without that carrier.", "At a charge of −1, its 11 nearest O (at first 3.18 to 3.63 Å away) move about 0.15 Å outwards, and its 4 nearest S (at first 3.58 to 3.73 Å away) move about 0.15 Å outwards.", "With self-interaction taken out, the study in r²SCAN traps a hole 1.59 eV from the valence-band top, at a charge of 0. Methods can differ by half an eV or more on such a carrier, even on one structure.", "These further numbers aren't settled. A state at a charge of 0 isn't counted, since a carrier is bound less than in r²SCAN with its self-interaction taken out. If it is counted, then by HSE06's own states, at 0 and −1, (0/−1) lies 0.40 eV above the valence-band top. The energy of so spread a hole depends on the cell. At its one k-point, the perfect crystal's highest filled level lies 0.04 eV below the valence-band top, and the hole gains up to 0.12 eV by exchange with itself.", "No starting structure put a second hole into the first one's distortion, so a state with two may lie lower than any here, which would deepen its level or add one.", "HSE06 often makes so wide a gap too narrow, by a few tenths of an eV or, in the widest, by over 2 eV, so levels may lie further from one edge or both than is given, and one just inside the true gap may be missed.", "The remaining notes are on the crystal's structure and ground state.", "Learned potentials relaxed some other structures of this formula and put them higher, and DFT didn't calculate them, so one may still be lower."]}, "run_times": {"this_property": ["Our DFT code, r²SCAN single point (28 atoms, 24 k-points): 21 s on 4 vCPUs (Intel Xeon).", "Our DFT code, HSE06 single point with band energies (28 atoms, 12 k-points, bands at 1 k-point): 99 s on 16 vCPUs (Intel Xeon).", "Our DFT code, r²SCAN single point with band energies (28 atoms, 54 k-points, bands at 4 k-points): 9 s on 16 vCPUs (AMD EPYC).", "Our DFT code, r²SCAN DFPT Γ-point phonons, permittivity and Born charges with their ground state (28 atoms, 24 k-points, further k-points of its own for the field's response): 76 s on 16 vCPUs (AMD EPYC).", "pydefect, finite-size charge corrections, 17 runs: 1 to 4 s each on 4 vCPUs, summing to 42 s.", "Its runs, timed or not, include those on the perfect crystal, and the semilocal search for the defect's structures."]}}